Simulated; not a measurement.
{"material": "amorphous Y₀.₇Si₀.₃O₁.₄₁N₀.₁₆ on GaN", "family": "amorphous insulators on GaN and silicon carbide", "design": {"channel": "GaN", "host": "Y", "guest": "Si", "share": 0.3, "nitrogen": 0.1}, "what": "one periodic stack of amorphous Y₀.₇Si₀.₃O₁.₄₁N₀.₁₆ and GaN(0001), with two interfaces", "formula": "Ga120Y30H18N128O68Si13", "method": "Quenched from the melt with the learned potential PET-MAD, and partly relaxed in r²SCAN with the channel's inner planes held. The barriers use this stack's line-up, HSE06 edges for the channel, and dielectric-dependent PBE0 edges for the vibrating glass. The channel is two mirrored halves, whose backs are capped with hydrogen and face each other across a gap.", "check_against_measurements": {"summary": "Barriers for holes were compared with 18 photoemission values from three groups, mostly of simple oxides on GaN. A change of insulator within one group's values was 0.63 eV off, against 1.03 eV for predicting no change, but among the metal oxides alone it was hardly better than predicting no change. Barriers for electrons failed the same check (1.6 eV off, no better than no change), and oxynitrides, the interface's own dipole and the other properties are unchecked.", "properties": {"barrier for holes": {"bar": "missed, with an error in a change of 0.63 eV, where 0.5 was allowed and predicting no change gives 1.03", "least_change_taken_as_resolved": "0.65 eV"}}, "failed": {"barrier for electrons": "an error in a change of 1.63 eV, against a bar of 0.50 and 1.60 for predicting no change"}}, "known_limit": "Against 12 measured cases on GaN and SiC, ten of this method's conduction edges were within about 0.8 eV, as often high as low. MgO's was about 3 eV too low, and that of an oxide of Al and Ti 1.5 eV too high. So a change in the barrier for electrons between insulators was no better than predicting none.", "caveats": ["By our own rule, a cell is partly crystallised if its cations' strongest Bragg peak is over half a perfect crystal's. Glassy ones have 0.15 to 0.4 of it, and some lie between.", "The hybrid's gaps of these glasses can miss those of real films by about 2 eV either way. Silica's is 9.9 eV against a measured 8.9 (Afanas'ev and Stesmans, 2000), and MgO's barriers on GaN are 2.3 eV for holes and 0.1 for electrons, against a measured 1.2 and 2.8 (Supardan and colleagues, 2019)."], "quench_ps": 13.8, "partly_crystallised": false, "strongest_bragg_peak_of_the_cations": 0.191, "barriers_ev": {"electrons": 1.373, "holes": 1.182}, "r2scan_gap_at_one_k_point_ev": 0.071, "largest_force_left_ev_angstrom": 0.146, "structure_from_learned_potential": {"lattice_angstrom": [[9.567, 5.524, 0.0], [-9.567, 5.524, 0.0], [0.0, 0.0, 46.305]], "sites_fractional": [["Ga", 0.9993, 0.5078, 0.6043], ["Ga", 0.1665, 0.835, 0.6011], ["Ga", 0.9941, 0.9926, 0.6069], ["Ga", 0.1638, 0.3359, 0.6059], ["Ga", 0.331, 0.666, 0.6037], ["Ga", 0.3346, 0.1679, 0.6073], ["Ga", 0.4968, 0.5009, 0.6088], ["Ga", 0.6655, 0.8321, 0.603], ["Ga", 0.4937, 0.9949, 0.6069], ["Ga", 0.6695, 0.3324, 0.608], ["Ga", 0.8231, 0.6609, 0.6013], ["Ga", 0.8367, 0.1654, 0.6059], ["N", 0.1671, 0.6678, 0.59], ["N", 0.3352, 0.004, 0.5916], ["N", 0.1638, 0.1646, 0.594], ["N", 0.3319, 0.4994, 0.5922], ["N", 0.4983, 0.8342, 0.5922], ["N", 0.5018, 0.3353, 0.5943], ["N", 0.6584, 0.6633, 0.5901], ["N", 0.8336, 0.999, 0.5915], ["N", 0.6639, 0.161, 0.594], ["N", 0.8278, 0.4959, 0.5909], ["N", 0.9955, 0.8294, 0.5914], ["N", 0.9987, 0.3377, 0.5922], ["Ga", 0.1665, 0.6659, 0.5485], ["Ga", 0.335, 0.002, 0.5493], ["Ga", 0.1665, 0.1663, 0.5507], ["Ga", 0.3339, 0.4996, 0.55], ["Ga", 0.4998, 0.834, 0.5495], ["Ga", 0.5009, 0.3344, 0.5511], ["Ga", 0.6643, 0.6654, 0.5488], ["Ga", 0.834, 0.0004, 0.5495], ["Ga", 0.6663, 0.166, 0.5507], ["Ga", 0.8321, 0.4983, 0.5491], ["Ga", 0.9992, 0.8336, 0.549], ["Ga", 0.0001, 0.3338, 0.5499], ["N", 0.0, 0.5, 0.536], ["N", 0.1667, 0.8333, 0.536], ["N", 0.0, 0.0, 0.536], ["N", 0.1667, 0.3333, 0.536], ["N", 0.3333, 0.6667, 0.536], ["N", 0.3333, 0.1667, 0.536], ["N", 0.5, 0.5, 0.536], ["N", 0.6667, 0.8333, 0.536], ["N", 0.5, 0.0, 0.536], ["N", 0.6667, 0.3333, 0.536], ["N", 0.8333, 0.6667, 0.536], ["N", 0.8333, 0.1667, 0.536], ["Ga", 0.0, 0.5, 0.4938], ["Ga", 0.1667, 0.8333, 0.4938], ["Ga", 0.0, 0.0, 0.4938], ["Ga", 0.1667, 0.3333, 0.4938], ["Ga", 0.3333, 0.6667, 0.4938], ["Ga", 0.3333, 0.1667, 0.4938], ["Ga", 0.5, 0.5, 0.4938], ["Ga", 0.6667, 0.8333, 0.4938], ["Ga", 0.5, 0.0, 0.4938], ["Ga", 0.6667, 0.3333, 0.4938], ["Ga", 0.8333, 0.6667, 0.4938], ["Ga", 0.8333, 0.1667, 0.4938], ["N", 0.1667, 0.6667, 0.4799], ["N", 0.3333, 1.0, 0.4799], ["N", 0.1667, 0.1667, 0.4799], ["N", 0.3333, 0.5, 0.4799], ["N", 0.5, 0.8333, 0.4799], ["N", 0.5, 0.3333, 0.4799], ["N", 0.6667, 0.6667, 0.4799], ["N", 0.8333, 1.0, 0.4799], ["N", 0.6667, 0.1667, 0.4799], ["N", 0.8333, 0.5, 0.4799], ["N", 0.0, 0.8333, 0.4799], ["N", 1.0, 0.3333, 0.4799], ["Ga", 0.1667, 0.6667, 0.4377], ["Ga", 0.3333, 1.0, 0.4377], ["Ga", 0.1667, 0.1667, 0.4377], ["Ga", 0.3333, 0.5, 0.4377], ["Ga", 0.5, 0.8333, 0.4377], ["Ga", 0.5, 0.3333, 0.4377], ["Ga", 0.6667, 0.6667, 0.4377], ["Ga", 0.8333, 1.0, 0.4377], ["Ga", 0.6667, 0.1667, 0.4377], ["Ga", 0.8333, 0.5, 0.4377], ["Ga", 0.0, 0.8333, 0.4377], ["Ga", 1.0, 0.3333, 0.4377], ["N", 0.0, 0.5, 0.4238], ["N", 0.1667, 0.8333, 0.4238], ["N", 0.0, 0.0, 0.4238], ["N", 0.1667, 0.3333, 0.4238], ["N", 0.3333, 0.6667, 0.4238], ["N", 0.3333, 0.1667, 0.4238], ["N", 0.5, 0.5, 0.4238], ["N", 0.6667, 0.8333, 0.4238], ["N", 0.5, 0.0, 0.4238], ["N", 0.6667, 0.3333, 0.4238], ["N", 0.8333, 0.6667, 0.4238], ["N", 0.8333, 0.1667, 0.4238], ["Ga", 0.0, 0.5, 0.3816], ["Ga", 0.1667, 0.8333, 0.3816], ["Ga", 0.0, 0.0, 0.3816], ["Ga", 0.1667, 0.3333, 0.3816], ["Ga", 0.3333, 0.6667, 0.3816], ["Ga", 0.3333, 0.1667, 0.3816], ["Ga", 0.5, 0.5, 0.3816], ["Ga", 0.6667, 0.8333, 0.3816], ["Ga", 0.5, 0.0, 0.3816], ["Ga", 0.6667, 0.3333, 0.3816], ["Ga", 0.8333, 0.6667, 0.3816], ["Ga", 0.8333, 0.1667, 0.3816], ["N", 0.1667, 0.6667, 0.3678], ["N", 0.3333, 1.0, 0.3678], ["N", 0.1667, 0.1667, 0.3678], ["N", 0.3333, 0.5, 0.3678], ["N", 0.5, 0.8333, 0.3678], ["N", 0.5, 0.3333, 0.3678], ["N", 0.6667, 0.6667, 0.3678], ["N", 0.8333, 1.0, 0.3678], ["N", 0.6667, 0.1667, 0.3678], ["N", 0.8333, 0.5, 0.3678], ["N", 0.0, 0.8333, 0.3678], ["N", 1.0, 0.3333, 0.3678], ["H", 0.3333, 1.0, 0.3457], ["H", 0.1667, 0.1667, 0.3457], ["H", 0.3333, 0.5, 0.3457], ["H", 0.5, 0.8333, 0.3457], ["H", 0.6667, 0.6667, 0.3457], ["H", 0.6667, 0.1667, 0.3457], ["H", 0.8333, 0.5, 0.3457], ["H", 0.0, 0.8333, 0.3457], ["H", 1.0, 0.3333, 0.3457], ["Ga", 0.0007, 0.5008, 0.0043], ["Ga", 0.1697, 0.8338, 0.9971], ["Ga", 0.0113, 0.0031, 0.0004], ["Ga", 0.1713, 0.3345, 0.0009], ["Ga", 0.3368, 0.6682, 0.9976], ["Ga", 0.3462, 0.1759, 0.001], ["Ga", 0.5075, 0.5112, 0.0033], ["Ga", 0.6762, 0.8391, 0.9994], ["Ga", 0.4991, 0.9993, 0.9978], ["Ga", 0.6707, 0.336, 0.0055], ["Ga", 0.8382, 0.6732, 0.0028], ["Ga", 0.8379, 0.1674, 0.9983], ["N", 0.171, 0.6693, 0.013], ["N", 0.335, 0.0032, 0.0121], ["N", 0.1773, 0.1716, 0.0135], ["N", 0.3359, 0.5036, 0.0135], ["N", 0.5043, 0.8351, 0.0118], ["N", 0.5067, 0.3409, 0.0149], ["N", 0.674, 0.6748, 0.0152], ["N", 0.843, 0.0051, 0.0132], ["N", 0.6687, 0.1668, 0.0123], ["N", 0.8345, 0.5032, 0.0156], ["N", 0.0077, 0.836, 0.0139], ["N", 0.0027, 0.3328, 0.0137], ["Ga", 0.1688, 0.6686, 0.056], ["Ga", 0.3332, 0.9997, 0.0556], ["Ga", 0.1677, 0.1671, 0.0565], ["Ga", 0.333, 0.5011, 0.0564], ["Ga", 0.5005, 0.8332, 0.0553], ["Ga", 0.4998, 0.3339, 0.0577], ["Ga", 0.668, 0.6687, 0.0572], ["Ga", 0.8345, 0.0004, 0.0559], ["Ga", 0.6668, 0.1648, 0.0563], ["Ga", 0.8338, 0.5011, 0.058], ["Ga", 0.0021, 0.8344, 0.0564], ["Ga", 0.9999, 0.332, 0.0565], ["N", 0.0, 0.5, 0.0699], ["N", 0.1667, 0.8333, 0.0699], ["N", 0.0, 0.0, 0.0699], ["N", 0.1667, 0.3333, 0.0699], ["N", 0.3333, 0.6667, 0.0699], ["N", 0.3333, 0.1667, 0.0699], ["N", 0.5, 0.5, 0.0699], ["N", 0.6667, 0.8333, 0.0699], ["N", 0.5, 0.0, 0.0699], ["N", 0.6667, 0.3333, 0.0699], ["N", 0.8333, 0.6667, 0.0699], ["N", 0.8333, 0.1667, 0.0699], ["Ga", 0.0, 0.5, 0.1122], ["Ga", 0.1667, 0.8333, 0.1122], ["Ga", 0.0, 0.0, 0.1122], ["Ga", 0.1667, 0.3333, 0.1122], ["Ga", 0.3333, 0.6667, 0.1122], ["Ga", 0.3333, 0.1667, 0.1122], ["Ga", 0.5, 0.5, 0.1122], ["Ga", 0.6667, 0.8333, 0.1122], ["Ga", 0.5, 0.0, 0.1122], ["Ga", 0.6667, 0.3333, 0.1122], ["Ga", 0.8333, 0.6667, 0.1122], ["Ga", 0.8333, 0.1667, 0.1122], ["N", 0.1667, 0.6667, 0.126], ["N", 0.3333, 1.0, 0.126], ["N", 0.1667, 0.1667, 0.126], ["N", 0.3333, 0.5, 0.126], ["N", 0.5, 0.8333, 0.126], ["N", 0.5, 0.3333, 0.126], ["N", 0.6667, 0.6667, 0.126], ["N", 0.8333, 1.0, 0.126], ["N", 0.6667, 0.1667, 0.126], ["N", 0.8333, 0.5, 0.126], ["N", 0.0, 0.8333, 0.126], ["N", 1.0, 0.3333, 0.126], ["Ga", 0.1667, 0.6667, 0.1683], ["Ga", 0.3333, 1.0, 0.1683], ["Ga", 0.1667, 0.1667, 0.1683], ["Ga", 0.3333, 0.5, 0.1683], ["Ga", 0.5, 0.8333, 0.1683], ["Ga", 0.5, 0.3333, 0.1683], ["Ga", 0.6667, 0.6667, 0.1683], ["Ga", 0.8333, 1.0, 0.1683], ["Ga", 0.6667, 0.1667, 0.1683], ["Ga", 0.8333, 0.5, 0.1683], ["Ga", 0.0, 0.8333, 0.1683], ["Ga", 1.0, 0.3333, 0.1683], ["N", 0.0, 0.5, 0.1821], ["N", 0.1667, 0.8333, 0.1821], ["N", 0.0, 0.0, 0.1821], ["N", 0.1667, 0.3333, 0.1821], ["N", 0.3333, 0.6667, 0.1821], ["N", 0.3333, 0.1667, 0.1821], ["N", 0.5, 0.5, 0.1821], ["N", 0.6667, 0.8333, 0.1821], ["N", 0.5, 0.0, 0.1821], ["N", 0.6667, 0.3333, 0.1821], ["N", 0.8333, 0.6667, 0.1821], ["N", 0.8333, 0.1667, 0.1821], ["Ga", 0.0, 0.5, 0.2244], ["Ga", 0.1667, 0.8333, 0.2244], ["Ga", 0.0, 0.0, 0.2244], ["Ga", 0.1667, 0.3333, 0.2244], ["Ga", 0.3333, 0.6667, 0.2244], ["Ga", 0.3333, 0.1667, 0.2244], ["Ga", 0.5, 0.5, 0.2244], ["Ga", 0.6667, 0.8333, 0.2244], ["Ga", 0.5, 0.0, 0.2244], ["Ga", 0.6667, 0.3333, 0.2244], ["Ga", 0.8333, 0.6667, 0.2244], ["Ga", 0.8333, 0.1667, 0.2244], ["N", 0.1667, 0.6667, 0.2382], ["N", 0.3333, 1.0, 0.2382], ["N", 0.1667, 0.1667, 0.2382], ["N", 0.3333, 0.5, 0.2382], ["N", 0.5, 0.8333, 0.2382], ["N", 0.5, 0.3333, 0.2382], ["N", 0.6667, 0.6667, 0.2382], ["N", 0.8333, 1.0, 0.2382], ["N", 0.6667, 0.1667, 0.2382], ["N", 0.8333, 0.5, 0.2382], ["N", 0.0, 0.8333, 0.2382], ["N", 1.0, 0.3333, 0.2382], ["H", 0.3333, 1.0, 0.2602], ["H", 0.1667, 0.1667, 0.2602], ["H", 0.3333, 0.5, 0.2602], ["H", 0.5, 0.8333, 0.2602], ["H", 0.6667, 0.6667, 0.2602], ["H", 0.6667, 0.1667, 0.2602], ["H", 0.8333, 0.5, 0.2602], ["H", 0.0, 0.8333, 0.2602], ["H", 1.0, 0.3333, 0.2602], ["O", 0.5553, 0.3141, 0.78], ["Si", 0.2952, 0.8109, 0.6582], ["O", 0.4988, 0.2939, 0.7111], ["Si", 0.226, 0.5891, 0.8664], ["O", 0.1643, 0.9219, 0.84], ["O", 0.1775, 0.8187, 0.7911], ["O", 0.4049, 0.6357, 0.7189], ["O", 0.6311, 0.9085, 0.7206], ["O", 0.7028, 0.1445, 0.7502], ["O", 0.4077, 0.2454, 0.9579], ["O", 0.9881, 0.54, 0.6432], ["O", 0.1688, 0.8189, 0.9571], ["O", 0.1747, 0.3097, 0.8974], ["O", 0.1651, 0.3231, 0.9602], ["Y", 0.5918, 0.7151, 0.9243], ["O", 0.0446, 0.0071, 0.9606], ["O", 0.4814, 0.4557, 0.8181], ["Y", 0.8958, 0.3515, 0.6693], ["N", 0.5068, 0.5389, 0.6493], ["Si", 0.6648, 0.6738, 0.6565], ["O", 0.5352, 0.1003, 0.8464], ["O", 0.8926, 0.4029, 0.8154], ["O", 0.08, 0.4313, 0.8596], ["O", 0.8571, 0.658, 0.9625], ["O", 0.8944, 0.5535, 0.9168], ["Y", 0.3955, 0.918, 0.8209], ["Y", 0.6272, 0.7035, 0.7336], ["O", 0.6044, 0.719, 0.7801], ["N", 0.4525, 0.9229, 0.7733], ["Y", 0.2158, 0.4556, 0.7457], ["O", 0.873, 0.1675, 0.6449], ["O", 0.143, 0.6229, 0.743], ["Si", 0.3743, 0.3056, 0.7261], ["O", 0.386, 0.2083, 0.8722], ["O", 0.9424, 0.3238, 0.9057], ["O", 0.1766, 0.8422, 0.8936], ["Y", 0.1574, 0.1658, 0.6671], ["O", 0.8679, 0.6366, 0.7911], ["O", 0.9504, 0.162, 0.8631], ["Y", 0.4439, 0.6324, 0.8131], ["O", 0.2181, 0.6099, 0.901], ["O", 0.7255, 0.7275, 0.6894], ["O", 0.5156, 0.4391, 0.9137], ["O", 0.8303, 0.048, 0.811], ["Y", 0.0161, 0.8165, 0.9272], ["O", 0.4435, 0.9581, 0.6498], ["Y", 0.8719, 0.0092, 0.934], ["Si", 0.651, 0.0661, 0.7199], ["Si", 0.8267, 0.7447, 0.8682], ["O", 0.8249, 0.8875, 0.7549], ["O", 0.0507, 0.9726, 0.7914], ["Si", 0.0985, 0.6026, 0.7086], ["O", 0.2771, 0.3291, 0.7026], ["O", 0.6389, 0.2389, 0.8954], ["O", 0.4084, 0.4277, 0.7503], ["O", 0.3202, 0.6506, 0.957], ["O", 0.7069, 0.8388, 0.9598], ["O", 0.2285, 0.529, 0.791], ["Y", 0.9797, 0.7151, 0.6661], ["O", 0.6771, 0.8207, 0.6431], ["Y", 0.4771, 0.1263, 0.7582], ["N", 0.219, 0.7565, 0.6915], ["Y", 0.1232, 0.4686, 0.9383], ["Y", 0.3355, 0.8222, 0.928], ["O", 0.1758, 0.8329, 0.6413], ["Y", 0.7058, 0.4435, 0.8091], ["Y", 0.6502, 0.1084, 0.9292], ["O", 0.0844, 0.2548, 0.7675], ["N", 0.9346, 0.6724, 0.8617], ["O", 0.1759, 0.3489, 0.646], ["O", 0.6419, 0.379, 0.8548], ["O", 0.9121, 0.9024, 0.8518], ["Y", 0.0622, 0.5986, 0.7961], ["Si", 0.534, 0.3989, 0.9464], ["N", 0.6692, 0.6816, 0.8517], ["Y", 0.8118, 0.9875, 0.6748], ["Si", 0.8456, 0.5166, 0.9496], ["Y", 0.6668, 0.9559, 0.779], ["O", 0.9975, 0.0733, 0.7014], ["O", 0.3259, 0.0808, 0.8], ["Y", 0.7268, 0.9475, 0.855], ["O", 0.9876, 0.9714, 0.6469], ["N", 0.2034, 0.7029, 0.8451], ["Si", 0.0371, 0.2993, 0.8825], ["O", 0.9537, 0.4736, 0.964], ["O", 0.9406, 0.5643, 0.7004], ["Y", 0.1304, 0.0922, 0.8621], ["O", 0.5522, 0.858, 0.8245], ["O", 0.3572, 0.5686, 0.8586], ["N", 0.5364, 0.8794, 0.9057], ["O", 0.1829, 0.241, 0.8273], ["Y", 0.2145, 0.1941, 0.934], ["O", 0.3169, 0.6856, 0.6443], ["O", 0.5368, 0.5279, 0.9634], ["Y", 0.5117, 0.1748, 0.6735], ["Y", 0.3726, 0.81, 0.7322], ["Y", 0.4809, 0.4567, 0.8652], ["Si", 0.1701, 0.9477, 0.8038], ["Y", 0.3365, 0.2864, 0.7925], ["O", 0.6902, 0.3124, 0.6477], ["Y", 0.3239, 0.5231, 0.6741], ["O", 0.4897, 0.0351, 0.7134], ["O", 0.7403, 0.1499, 0.6921], ["O", 0.28, 0.1567, 0.7441], ["Y", 0.0046, 0.2623, 0.8135], ["Y", 0.0322, 0.0597, 0.7469], ["O", 0.0644, 0.0272, 0.9068], ["Si", 0.537, 0.2151, 0.8677], ["O", 0.3392, 0.1626, 0.648], ["O", 0.7915, 0.6546, 0.6415], ["N", 0.6922, 0.9521, 0.905], ["O", 0.4803, 0.9978, 0.9582], ["Si", 0.1135, 0.775, 0.8617], ["O", 0.8101, 0.7646, 0.9039], ["O", 0.6794, 0.387, 0.9541], ["Y", 0.8299, 0.8027, 0.8011], ["O", 0.1067, 0.4622, 0.6993], ["O", 0.8263, 0.1524, 0.9583], ["Y", 0.8522, 0.4387, 0.8763]]}, "structure_after_r2scan": {"lattice_angstrom": [[9.567, 5.524, 0.0], [-9.567, 5.524, 0.0], [0.0, 0.0, 46.305]], "sites_fractional": [["Ga", 0.9975, 0.5066, 0.6047], ["Ga", 0.1647, 0.8341, 0.6013], ["Ga", 0.9922, 0.9919, 0.6068], ["Ga", 0.1623, 0.3351, 0.6062], ["Ga", 0.3291, 0.6654, 0.6039], ["Ga", 0.3325, 0.1668, 0.6075], ["Ga", 0.4945, 0.4997, 0.6091], ["Ga", 0.6632, 0.8313, 0.603], ["Ga", 0.4928, 0.9949, 0.607], ["Ga", 0.6667, 0.3308, 0.6083], ["Ga", 0.8205, 0.6598, 0.6017], ["Ga", 0.8346, 0.1646, 0.6058], ["N", 0.1651, 0.667, 0.5903], ["N", 0.3334, 0.0029, 0.5919], ["N", 0.1623, 0.1639, 0.5943], ["N", 0.3301, 0.499, 0.5925], ["N", 0.4961, 0.8334, 0.5923], ["N", 0.4998, 0.3342, 0.5946], ["N", 0.6565, 0.6625, 0.5903], ["N", 0.8316, 0.998, 0.5916], ["N", 0.6624, 0.161, 0.5941], ["N", 0.8258, 0.4952, 0.5914], ["N", 0.9933, 0.8281, 0.5917], ["N", 0.9972, 0.3367, 0.5925], ["Ga", 0.1663, 0.6658, 0.5485], ["Ga", 0.3348, 0.0019, 0.5494], ["Ga", 0.1664, 0.1663, 0.5506], ["Ga", 0.3336, 0.4995, 0.55], ["Ga", 0.4995, 0.834, 0.5494], ["Ga", 0.5006, 0.3342, 0.5511], ["Ga", 0.6641, 0.6653, 0.5488], ["Ga", 0.8338, 0.0003, 0.5494], ["Ga", 0.666, 0.1661, 0.5506], ["Ga", 0.8318, 0.4982, 0.5492], ["Ga", 0.9988, 0.8333, 0.549], ["Ga", 0.9999, 0.3338, 0.5499], ["N", 0.0, 0.5, 0.536], ["N", 0.1667, 0.8333, 0.536], ["N", 0.0, 0.0, 0.536], ["N", 0.1667, 0.3333, 0.536], ["N", 0.3333, 0.6667, 0.536], ["N", 0.3333, 0.1667, 0.536], ["N", 0.5, 0.5, 0.536], ["N", 0.6667, 0.8333, 0.536], ["N", 0.5, 0.0, 0.536], ["N", 0.6667, 0.3333, 0.536], ["N", 0.8333, 0.6667, 0.536], ["N", 0.8333, 0.1667, 0.536], ["Ga", 0.0, 0.5, 0.4938], ["Ga", 0.1667, 0.8333, 0.4938], ["Ga", 0.0, 0.0, 0.4938], ["Ga", 0.1667, 0.3333, 0.4938], ["Ga", 0.3333, 0.6667, 0.4938], ["Ga", 0.3333, 0.1667, 0.4938], ["Ga", 0.5, 0.5, 0.4938], ["Ga", 0.6667, 0.8333, 0.4938], ["Ga", 0.5, 0.0, 0.4938], ["Ga", 0.6667, 0.3333, 0.4938], ["Ga", 0.8333, 0.6667, 0.4938], ["Ga", 0.8333, 0.1667, 0.4938], ["N", 0.1667, 0.6667, 0.4799], ["N", 0.3333, 1.0, 0.4799], ["N", 0.1667, 0.1667, 0.4799], ["N", 0.3333, 0.5, 0.4799], ["N", 0.5, 0.8333, 0.4799], ["N", 0.5, 0.3333, 0.4799], ["N", 0.6667, 0.6667, 0.4799], ["N", 0.8333, 1.0, 0.4799], ["N", 0.6667, 0.1667, 0.4799], ["N", 0.8333, 0.5, 0.4799], ["N", 0.0, 0.8333, 0.4799], ["N", 1.0, 0.3333, 0.4799], ["Ga", 0.1667, 0.6667, 0.4377], ["Ga", 0.3333, 1.0, 0.4377], ["Ga", 0.1667, 0.1667, 0.4377], ["Ga", 0.3333, 0.5, 0.4377], ["Ga", 0.5, 0.8333, 0.4377], ["Ga", 0.5, 0.3333, 0.4377], ["Ga", 0.6667, 0.6667, 0.4377], ["Ga", 0.8333, 1.0, 0.4377], ["Ga", 0.6667, 0.1667, 0.4377], ["Ga", 0.8333, 0.5, 0.4377], ["Ga", 0.0, 0.8333, 0.4377], ["Ga", 1.0, 0.3333, 0.4377], ["N", 0.0, 0.5, 0.4238], ["N", 0.1667, 0.8333, 0.4238], ["N", 0.0, 0.0, 0.4238], ["N", 0.1667, 0.3333, 0.4238], ["N", 0.3333, 0.6667, 0.4238], ["N", 0.3333, 0.1667, 0.4238], ["N", 0.5, 0.5, 0.4238], ["N", 0.6667, 0.8333, 0.4238], ["N", 0.5, 0.0, 0.4238], ["N", 0.6667, 0.3333, 0.4238], ["N", 0.8333, 0.6667, 0.4238], ["N", 0.8333, 0.1667, 0.4238], ["Ga", 0.0, 0.5, 0.3816], ["Ga", 0.1667, 0.8333, 0.3816], ["Ga", 0.0, 0.0, 0.3816], ["Ga", 0.1667, 0.3333, 0.3816], ["Ga", 0.3333, 0.6667, 0.3816], ["Ga", 0.3333, 0.1667, 0.3816], ["Ga", 0.5, 0.5, 0.3816], ["Ga", 0.6667, 0.8333, 0.3816], ["Ga", 0.5, 0.0, 0.3816], ["Ga", 0.6667, 0.3333, 0.3816], ["Ga", 0.8333, 0.6667, 0.3816], ["Ga", 0.8333, 0.1667, 0.3816], ["N", 0.1667, 0.6667, 0.3678], ["N", 0.3333, 1.0, 0.3678], ["N", 0.1667, 0.1667, 0.3678], ["N", 0.3333, 0.5, 0.3678], ["N", 0.5, 0.8333, 0.3678], ["N", 0.5, 0.3333, 0.3678], ["N", 0.6667, 0.6667, 0.3678], ["N", 0.8333, 1.0, 0.3678], ["N", 0.6667, 0.1667, 0.3678], ["N", 0.8333, 0.5, 0.3678], ["N", 0.0, 0.8333, 0.3678], ["N", 1.0, 0.3333, 0.3678], ["H", 0.3333, 1.0, 0.3457], ["H", 0.1667, 0.1667, 0.3457], ["H", 0.3333, 0.5, 0.3457], ["H", 0.5, 0.8333, 0.3457], ["H", 0.6667, 0.6667, 0.3457], ["H", 0.6667, 0.1667, 0.3457], ["H", 0.8333, 0.5, 0.3457], ["H", 0.0, 0.8333, 0.3457], ["H", 1.0, 0.3333, 0.3457], ["Ga", 0.9989, 0.4991, 0.0039], ["Ga", 0.1705, 0.8333, 0.9979], ["Ga", 0.0099, 0.0016, 0.9999], ["Ga", 0.1713, 0.3328, 0.0006], ["Ga", 0.3345, 0.6656, 0.9971], ["Ga", 0.3435, 0.1729, 0.0014], ["Ga", 0.5075, 0.5095, 0.0024], ["Ga", 0.6745, 0.8371, 0.9986], ["Ga", 0.4979, 0.9972, 0.9979], ["Ga", 0.6687, 0.3335, 0.0059], ["Ga", 0.8374, 0.6718, 0.0034], ["Ga", 0.8377, 0.1658, 0.9985], ["N", 0.1696, 0.6669, 0.013], ["N", 0.3352, 0.0018, 0.0128], ["N", 0.175, 0.1694, 0.0138], ["N", 0.3364, 0.5025, 0.0132], ["N", 0.5023, 0.8322, 0.0116], ["N", 0.5056, 0.3399, 0.0152], ["N", 0.6725, 0.6731, 0.015], ["N", 0.8414, 0.0026, 0.0132], ["N", 0.6681, 0.1645, 0.0125], ["N", 0.8335, 0.5013, 0.0158], ["N", 0.0073, 0.8352, 0.0141], ["N", 0.0027, 0.3323, 0.0136], ["Ga", 0.1685, 0.6681, 0.0558], ["Ga", 0.3333, 0.9996, 0.0557], ["Ga", 0.1673, 0.1667, 0.0563], ["Ga", 0.3331, 0.501, 0.056], ["Ga", 0.5002, 0.8327, 0.055], ["Ga", 0.4995, 0.3341, 0.0576], ["Ga", 0.6674, 0.6684, 0.0569], ["Ga", 0.8342, 0.9999, 0.0556], ["Ga", 0.6666, 0.1642, 0.0562], ["Ga", 0.8338, 0.5009, 0.058], ["Ga", 0.0022, 0.8346, 0.0563], ["Ga", 1.0, 0.332, 0.0563], ["N", 0.0, 0.5, 0.0699], ["N", 0.1667, 0.8333, 0.0699], ["N", 0.0, 0.0, 0.0699], ["N", 0.1667, 0.3333, 0.0699], ["N", 0.3333, 0.6667, 0.0699], ["N", 0.3333, 0.1667, 0.0699], ["N", 0.5, 0.5, 0.0699], ["N", 0.6667, 0.8333, 0.0699], ["N", 0.5, 0.0, 0.0699], ["N", 0.6667, 0.3333, 0.0699], ["N", 0.8333, 0.6667, 0.0699], ["N", 0.8333, 0.1667, 0.0699], ["Ga", 0.0, 0.5, 0.1122], ["Ga", 0.1667, 0.8333, 0.1122], ["Ga", 0.0, 0.0, 0.1122], ["Ga", 0.1667, 0.3333, 0.1122], ["Ga", 0.3333, 0.6667, 0.1122], ["Ga", 0.3333, 0.1667, 0.1122], ["Ga", 0.5, 0.5, 0.1122], ["Ga", 0.6667, 0.8333, 0.1122], ["Ga", 0.5, 0.0, 0.1122], ["Ga", 0.6667, 0.3333, 0.1122], ["Ga", 0.8333, 0.6667, 0.1122], ["Ga", 0.8333, 0.1667, 0.1122], ["N", 0.1667, 0.6667, 0.126], ["N", 0.3333, 1.0, 0.126], ["N", 0.1667, 0.1667, 0.126], ["N", 0.3333, 0.5, 0.126], ["N", 0.5, 0.8333, 0.126], ["N", 0.5, 0.3333, 0.126], ["N", 0.6667, 0.6667, 0.126], ["N", 0.8333, 1.0, 0.126], ["N", 0.6667, 0.1667, 0.126], ["N", 0.8333, 0.5, 0.126], ["N", 0.0, 0.8333, 0.126], ["N", 1.0, 0.3333, 0.126], ["Ga", 0.1667, 0.6667, 0.1683], ["Ga", 0.3333, 1.0, 0.1683], ["Ga", 0.1667, 0.1667, 0.1683], ["Ga", 0.3333, 0.5, 0.1683], ["Ga", 0.5, 0.8333, 0.1683], ["Ga", 0.5, 0.3333, 0.1683], ["Ga", 0.6667, 0.6667, 0.1683], ["Ga", 0.8333, 1.0, 0.1683], ["Ga", 0.6667, 0.1667, 0.1683], ["Ga", 0.8333, 0.5, 0.1683], ["Ga", 0.0, 0.8333, 0.1683], ["Ga", 1.0, 0.3333, 0.1683], ["N", 0.0, 0.5, 0.1821], ["N", 0.1667, 0.8333, 0.1821], ["N", 0.0, 0.0, 0.1821], ["N", 0.1667, 0.3333, 0.1821], ["N", 0.3333, 0.6667, 0.1821], ["N", 0.3333, 0.1667, 0.1821], ["N", 0.5, 0.5, 0.1821], ["N", 0.6667, 0.8333, 0.1821], ["N", 0.5, 0.0, 0.1821], ["N", 0.6667, 0.3333, 0.1821], ["N", 0.8333, 0.6667, 0.1821], ["N", 0.8333, 0.1667, 0.1821], ["Ga", 0.0, 0.5, 0.2244], ["Ga", 0.1667, 0.8333, 0.2244], ["Ga", 0.0, 0.0, 0.2244], ["Ga", 0.1667, 0.3333, 0.2244], ["Ga", 0.3333, 0.6667, 0.2244], ["Ga", 0.3333, 0.1667, 0.2244], ["Ga", 0.5, 0.5, 0.2244], ["Ga", 0.6667, 0.8333, 0.2244], ["Ga", 0.5, 0.0, 0.2244], ["Ga", 0.6667, 0.3333, 0.2244], ["Ga", 0.8333, 0.6667, 0.2244], ["Ga", 0.8333, 0.1667, 0.2244], ["N", 0.1667, 0.6667, 0.2382], ["N", 0.3333, 1.0, 0.2382], ["N", 0.1667, 0.1667, 0.2382], ["N", 0.3333, 0.5, 0.2382], ["N", 0.5, 0.8333, 0.2382], ["N", 0.5, 0.3333, 0.2382], ["N", 0.6667, 0.6667, 0.2382], ["N", 0.8333, 1.0, 0.2382], ["N", 0.6667, 0.1667, 0.2382], ["N", 0.8333, 0.5, 0.2382], ["N", 0.0, 0.8333, 0.2382], ["N", 1.0, 0.3333, 0.2382], ["H", 0.3333, 1.0, 0.2602], ["H", 0.1667, 0.1667, 0.2602], ["H", 0.3333, 0.5, 0.2602], ["H", 0.5, 0.8333, 0.2602], ["H", 0.6667, 0.6667, 0.2602], ["H", 0.6667, 0.1667, 0.2602], ["H", 0.8333, 0.5, 0.2602], ["H", 0.0, 0.8333, 0.2602], ["H", 1.0, 0.3333, 0.2602], ["O", 0.5376, 0.3, 0.7817], ["Si", 0.2913, 0.8086, 0.6585], ["O", 0.4864, 0.2843, 0.7134], ["Si", 0.2029, 0.5806, 0.8654], ["O", 0.1364, 0.9105, 0.8403], ["O", 0.1579, 0.8169, 0.7902], ["O", 0.3977, 0.6291, 0.7198], ["O", 0.6196, 0.9041, 0.7245], ["O", 0.6864, 0.1408, 0.7517], ["O", 0.3968, 0.2313, 0.9612], ["O", 0.984, 0.5362, 0.6438], ["O", 0.1756, 0.8224, 0.958], ["O", 0.1482, 0.3156, 0.8998], ["O", 0.1674, 0.3235, 0.9603], ["Y", 0.5913, 0.7167, 0.9211], ["O", 0.0419, 0.0049, 0.9603], ["O", 0.4801, 0.4634, 0.8187], ["Y", 0.8867, 0.3468, 0.6693], ["N", 0.5023, 0.5353, 0.6499], ["Si", 0.6592, 0.6722, 0.6569], ["O", 0.5355, 0.0848, 0.8479], ["O", 0.8839, 0.3966, 0.8107], ["O", 0.0506, 0.4261, 0.8603], ["O", 0.857, 0.6563, 0.9636], ["O", 0.8843, 0.5547, 0.9172], ["Y", 0.3772, 0.9091, 0.8218], ["Y", 0.6225, 0.7018, 0.734], ["O", 0.597, 0.7188, 0.7811], ["N", 0.4336, 0.9121, 0.7744], ["Y", 0.2008, 0.4447, 0.7443], ["O", 0.8663, 0.166, 0.6452], ["O", 0.133, 0.6176, 0.7429], ["Si", 0.3625, 0.2994, 0.7277], ["O", 0.3712, 0.1913, 0.8686], ["O", 0.9112, 0.3151, 0.906], ["O", 0.1634, 0.8327, 0.8934], ["Y", 0.152, 0.1623, 0.6673], ["O", 0.8532, 0.6344, 0.7919], ["O", 0.9317, 0.1563, 0.8638], ["Y", 0.4189, 0.6214, 0.8111], ["O", 0.2088, 0.6068, 0.9002], ["O", 0.7162, 0.727, 0.6899], ["O", 0.4562, 0.3802, 0.9155], ["O", 0.8113, 0.0477, 0.8117], ["Y", 0.0219, 0.8225, 0.9292], ["O", 0.4391, 0.9565, 0.6513], ["Y", 0.8705, 0.0046, 0.9336], ["Si", 0.6423, 0.0626, 0.721], ["Si", 0.8015, 0.7377, 0.874], ["O", 0.8202, 0.8795, 0.7554], ["O", 0.0394, 0.9803, 0.794], ["Si", 0.0903, 0.5988, 0.7083], ["O", 0.2661, 0.3245, 0.7044], ["O", 0.6195, 0.233, 0.8959], ["O", 0.394, 0.4194, 0.7524], ["O", 0.3109, 0.6453, 0.9565], ["O", 0.7027, 0.8356, 0.9595], ["O", 0.2081, 0.517, 0.7903], ["Y", 0.9761, 0.7123, 0.6658], ["O", 0.6715, 0.8186, 0.6433], ["Y", 0.4594, 0.1165, 0.7582], ["N", 0.2139, 0.7518, 0.6918], ["Y", 0.1176, 0.461, 0.9374], ["Y", 0.3331, 0.8196, 0.9273], ["O", 0.172, 0.8301, 0.6417], ["Y", 0.6993, 0.433, 0.808], ["Y", 0.6525, 0.1146, 0.93], ["O", 0.0666, 0.2468, 0.767], ["N", 0.9108, 0.6708, 0.8637], ["O", 0.1728, 0.3465, 0.6466], ["O", 0.6277, 0.3648, 0.8529], ["O", 0.8574, 0.8788, 0.852], ["Y", 0.0502, 0.5957, 0.7931], ["Si", 0.5185, 0.3805, 0.947], ["N", 0.6257, 0.6479, 0.8734], ["Y", 0.8092, 0.9865, 0.6741], ["Si", 0.839, 0.5141, 0.9499], ["Y", 0.6502, 0.9507, 0.7795], ["O", 0.9907, 0.0693, 0.7016], ["O", 0.313, 0.0744, 0.8024], ["Y", 0.6954, 0.961, 0.8568], ["O", 0.9828, 0.9716, 0.6471], ["N", 0.1784, 0.6943, 0.8446], ["Si", 0.0101, 0.2949, 0.883], ["O", 0.9484, 0.4706, 0.9637], ["O", 0.9331, 0.5636, 0.7008], ["Y", 0.0926, 0.0754, 0.86], ["O", 0.529, 0.8411, 0.8252], ["O", 0.3265, 0.5525, 0.8556], ["N", 0.5368, 0.8879, 0.9046], ["O", 0.1734, 0.2451, 0.8288], ["Y", 0.2219, 0.2042, 0.9315], ["O", 0.3139, 0.6837, 0.6447], ["O", 0.5354, 0.5197, 0.9622], ["Y", 0.503, 0.1719, 0.6739], ["Y", 0.365, 0.8037, 0.732], ["Y", 0.4487, 0.4376, 0.8661], ["Si", 0.1548, 0.9446, 0.8044], ["Y", 0.3296, 0.2832, 0.7944], ["O", 0.6832, 0.3083, 0.6485], ["Y", 0.3194, 0.5206, 0.6739], ["O", 0.4814, 0.0298, 0.7137], ["O", 0.7389, 0.1444, 0.6941], ["O", 0.2677, 0.1514, 0.7462], ["Y", 0.9914, 0.2612, 0.8117], ["Y", 0.0242, 0.0552, 0.7466], ["O", 0.0714, 0.0358, 0.9056], ["Si", 0.5243, 0.2036, 0.8666], ["O", 0.3341, 0.1609, 0.6485], ["O", 0.7876, 0.655, 0.6422], ["N", 0.6882, 0.9559, 0.906], ["O", 0.4823, 0.9935, 0.9584], ["Si", 0.0901, 0.766, 0.8621], ["O", 0.8269, 0.7915, 0.9089], ["O", 0.6721, 0.3813, 0.9532], ["Y", 0.8197, 0.8041, 0.8004], ["O", 0.0976, 0.4576, 0.6995], ["O", 0.8295, 0.1515, 0.9587], ["Y", 0.8299, 0.4373, 0.8782]]}, "definitions": "The barrier for holes is the channel's valence edge less the insulator's, and that for electrons is the insulator's conduction edge less the channel's. By our own rule, the glass's valence edge passes over one filled level for every 20 anions, which in oxides usually puts it 0.2 to 0.7 eV under the highest, and with nitrogen can put it further. Its conduction edge passes over up to as many empty levels that are spread over fewer than ten atoms.", "run_times": ["r²SCAN and HSE06 on the channel's crystal (4 atoms): 11 s on 16 vCPUs (Intel Xeon).", "melt, quench and vibrations of the glass with PET-MAD, 6 runs (103 atoms): 1,673 to 2,345 s each on 4 vCPUs (AMD EPYC).", "r²SCAN relaxation of the glass in the DFT code, 6 runs (103 atoms): 147 to 451 s each on 16 vCPUs (AMD EPYC, Intel Xeon).", "levels of the glass in the DFT code, once with HSE06 and twice with dielectric-dependent PBE0, 6 runs (103 atoms): 207 to 325 s each on 16 vCPUs (AMD EPYC, Intel Xeon).", "melt and quench of the insulator on the channel with PET-MAD, 10 runs (287 atoms): 1,504 to 4,053 s each on 16 vCPUs (AMD EPYC).", "r²SCAN relaxation of the stack in the DFT code, 10 runs (377 atoms): 368 to 850 s each on 16 vCPUs (AMD EPYC, Intel Xeon)."]}